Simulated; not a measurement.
{"formula": "LiCaPO4", "space_group": "P31c", "property": "relaxed structure and formation energy", "method": {"name": "r²SCAN", "program": "dft", "known_error": "On oxides and halides in our tests, it missed measured formation enthalpies by 0.07 eV per atom and volumes by 1% on average. Its competing phases and elements may have used one too. Put on one zero, their energies agreed within 0.13 meV per atom in nine of ten, but about one magnetic run in fifty ended in another state."}, "notes": ["The hull is built from a list of measured and predicted phases of these elements, in the same method. Most of those were relaxed by a learned potential and then loosely by DFT, which in a few left the potential's cell as it was.", "A label such as P1 counts that element's sites, in the structure's order.", "The formation energy is relative to bcc Li, fcc Ca, black P (measured enthalpies usually start from red P or else from white P, which lies higher) and O₂ molecules.", "Our list of phases has no other structure of this formula, so none was compared.", "The gap in r²SCAN is typically 20 to 30% too narrow, by our tests."], "values": {"formation_energy_eV_per_atom": -2.925, "energy_above_hull_meV_per_atom": 4, "cohesive_energy_eV_per_atom": 5.55, "band_gap_eV": 5.79, "gap_is_direct": true, "least_direct_gap_eV": 5.79, "density_g_per_cm3": 2.91, "volume_Å3_per_atom": 11.55, "magnetic_order": "none", "dimensions_of_bonding": 3, "is_polar": true, "nearest_neighbours_Å": {"P–O": 1.53, "Li–O": 1.89, "Ca–O": 2.33}, "neighbours": {"Li": "4 O at 1.89 to 2.02 Å [LiO₄, with angles of 92 to 126°]", "Ca": "8 O at 2.33 to 2.89 Å", "P1, P2 and P3": "4 O at 1.53 to 1.56 Å", "O1": "1 P at 1.54 Å and 3 Li at 1.90 Å", "O2 and O3": "1 P at 1.54 to 1.55 Å and 3 Ca at 2.40 to 2.50 Å", "O4 and O5": "1 P at 1.53 to 1.56 Å, 1 Li at 1.89 to 2.02 Å and 2 Ca (1 at 2.33 to 2.35 and 1 at 2.81 to 2.89 Å)", "O6": "1 P at 1.54 Å, 1 Li at 1.95 Å and 2 Ca at 2.44 and 2.53 Å"}, "shortest_distances_of_other_pairs_Å": {"Li–Li": 2.81, "Ca–P": 3.07, "Li–Ca": 3.23, "Ca–Ca": 3.59}, "lowest_mixture_of_other_formulas": [{"formula": "Ca3(PO4)2", "space_group": "R3", "share_of_atoms": 0.619, "formation_energy_eV_per_atom": -3.138, "structure_is_from": "the Materials Project"}, {"formula": "Li3PO4", "space_group": "Pmn2_1", "share_of_atoms": 0.381, "formation_energy_eV_per_atom": -2.588, "structure_is_from": "the Materials Project"}], "energy_above_that_mixture_meV_per_atom": 4}, "measured": ["Measured at an unlisted temperature: a = 7.525 Å and c = 9.966 Å (Lightfoot et al., Journal of Materials Chemistry 1, 1061, 1991; COD 7222994). The relaxed volume is 0.7% smaller. In the measured cell, the relaxed fractional coordinates put every atom within 0.06 Å of its measured place.", "Measured: volume 11.63 Å³/atom (diffraction)."], "structure": {"cell": {"a": 7.493, "c": 9.98}, "sites": [["Li", "6c", 0.0415, 0.234, 0], ["Ca", "6c", 0.0157, 0.533, 0.2226], ["P", "2a", 0, 0, 0.245], ["P", "2b", "1/3", "2/3", 0.5002], ["P", "2b", "1/3", "2/3", 0.9287], ["O", "2a", 0, 0, 0.3998], ["O", "2b", "1/3", "2/3", 0.0829], ["O", "2b", "1/3", "2/3", 0.3452], ["O", "6c", 0.1036, 0.8786, 0.1917], ["O", "6c", 0.1646, 0.4589, 0.5543], ["O", "6c", 0.2144, 0.4464, 0.8718]], "relaxed_in": "r²SCAN", "before_relaxation": {"source": "a measured one from the Crystallography Open Database", "space_group": "P31c", "cell": {"a": 7.525, "c": 9.966}, "sites": [["Li", "6c", 0.035, 0.234, 0], ["Ca", "6c", 0.0179, 0.5353, 0.2215], ["P", "2a", 0, 0, 0.244], ["P", "2b", "1/3", "2/3", 0.5015], ["P", "2b", "1/3", "2/3", 0.929], ["O", "2a", 0, 0, 0.3994], ["O", "2b", "1/3", "2/3", 0.086], ["O", "2b", "1/3", "2/3", 0.349], ["O", "6c", 0.1112, 0.8863, 0.1928], ["O", "6c", 0.165, 0.4627, 0.554], ["O", "6c", 0.216, 0.4518, 0.8728]]}}, "notes_on_the_results": {"notes": ["DFT reaches this structure both by itself and after a learned potential has taken the relaxation's first steps. No distortion of lower symmetry was looked for, except any that an order of spins or orbitals brings, so the crystal may be unstable against one.", "Through its 4 O, Li shares an edge with 1 Ca, and corners with 2 Li (Li–O–Li 95°), 4 Ca and 4 P. Through its 8 O, Ca shares faces with 2 Ca, edges with 1 Li, 2 Ca and 2 P, and corners with 4 Li and 4 P. Through its 4 O, P1 shares corners with 6 Li and 6 Ca. Through their 4 O, P2 and P3 each share edges with 3 Ca, and corners with 3 Li and 3 Ca.", "The relaxed crystal is itself among the listed phases, one from the Materials Project, and the Materials Project or the COD lists a sample in its space group.", "No moments survive from a start with parallel spins.", "The band gap is direct, at Γ."]}, "run_times": {"relaxation_and_ground_state": ["The learned potential PET-MAD, first guess at the structure, which DFT may not use (42 atoms): 13 s on 4 vCPUs (Intel Xeon).", "r²SCAN single point, 3 runs (42 atoms): from 15 s to 17 s (both of those: 3×3×3 k-mesh, spin-polarised) on 16 vCPUs (AMD EPYC), summing to 47 s.", "r²SCAN relaxation, 2 runs (42 atoms): 12 s (18 k-points, 5 steps) and 31 s (3×3×3 k-mesh, 8 steps) on 16 vCPUs (AMD EPYC).", "r²SCAN single point with band energies, 2 runs (42 atoms, 3×3×3 k-mesh): 14 s (bands at 7 k-points) and 27 s (bands at 38 k-points) on 16 vCPUs (AMD EPYC).", "Together these used 36 vCPU-minutes."]}}